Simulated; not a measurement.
{"formula": "KNa2GaI4", "space_group": "P2/m", "property": "relaxed structure and formation energy", "method": {"name": "r²SCAN+rVV10", "program": "our DFT code"}, "notes": ["A learned potential took the relaxation's first steps, and DFT finished it. No distortion of lower symmetry was looked for, except any that an order of spins or orbitals brings, so the crystal may be unstable against one.", "The values with spin–orbit coupling rest on a further run, with no atom moved. All the others leave it out. In our tests on six compounds, our DFT code and VASP differed by 0.01 eV per atom on average in the coupling's effect on the formation energy.", "The hull is built from a list of measured and predicted phases of these elements, in the same method. Most of those were relaxed by a learned potential and then loosely by DFT, which in a few left the potential's cell as it was.", "A label such as Na1 counts that element's sites, in the structure's order.", "The formation energy is relative to bcc K, bcc Na, α-Ga and solid I₂.", "Our list of phases has no other structure of this formula, so none was compared.", "The gap of a halide in r²SCAN+rVV10 is typically 25 to 35% too narrow, by our tests."], "structure": {"cell": {"a": 8.036, "b": 4.639, "c": 8.142, "beta": 109.2}, "sites": [["K", "1a", 0, 0, 0], ["Na", "1f", 0, 0.5, 0.5], ["Na", "1g", 0.5, 0, 0.5], ["Ga", "1e", 0.5, 0.5, 0], ["I", "2m", 0.2531, 0, 0.7362], ["I", "2n", 0.264, 0.5, 0.2696]], "relaxed_in": "r²SCAN+rVV10", "before_relaxation": {"source": "a calculated one from the Alexandria database", "space_group": "P2/m", "cell": {"a": 8.21, "b": 4.733, "c": 8.287, "beta": 109.24}, "sites": [["K", "1a", 0, 0, 0], ["Na", "1f", 0, 0.5, 0.5], ["Na", "1g", 0.5, 0, 0.5], ["Ga", "1e", 0.5, 0.5, 0], ["I", "2m", 0.2536, 0, 0.7366], ["I", "2n", 0.265, 0.5, 0.2691]]}}, "values": {"formation_energy_eV_per_atom": -1.211, "energy_above_hull_meV_per_atom": 61, "cohesive_energy_eV_per_atom": 2.72, "band_gap_eV": 3.23, "gap_is_direct": false, "least_direct_gap_eV": 3.31, "density_g_per_cm3": 3.84, "volume_Å3_per_atom": 35.83, "magnetic_order": "none", "formation_energy_with_spin_orbit_eV_per_atom": -1.197, "band_gap_with_spin_orbit_eV": 3.15, "least_direct_gap_with_spin_orbit_eV": 3.21, "dimensions_of_bonding": 3, "is_polar": false, "nearest_neighbours_Å": {"Na–I": 3.19, "Ga–I": 3.34, "K–I": 3.41}, "neighbours": {"K": "6 I at 3.41 Å [KI₆ octahedron, angles 86 to 94°]", "Na1": "6 I at 3.26 Å [NaI₆ octahedron, angles 87 to 93°]", "Na2": "6 I at 3.19 Å [NaI₆ octahedron, angles 87 to 93°]", "Ga": "6 I at 3.34 Å [GaI₆ octahedron, angles 86 to 94°]", "I1": "3 Na (1 at 3.19 and 2 at 3.26 Å), 2 Ga at 3.34 Å and 1 K at 3.41 Å", "I2": "3 Na (2 at 3.19 and 1 at 3.26 Å), 1 Ga at 3.34 Å and 2 K at 3.41 Å"}, "lowest_mixture_of_other_formulas": [{"formula": "NaI", "space_group": "Fm-3m", "share_of_atoms": 0.5, "formation_energy_eV_per_atom": -1.472, "structure_is_from": "the Materials Project"}, {"formula": "KGaI3", "space_group": "P2_1/c", "share_of_atoms": 0.312, "formation_energy_eV_per_atom": -1.038, "structure_is_from": "OQMD"}, {"formula": "KI", "space_group": "Fm-3m", "share_of_atoms": 0.125, "formation_energy_eV_per_atom": -1.693, "structure_is_from": "the Materials Project"}, {"formula": "Ga", "share_of_atoms": 0.062}], "energy_above_that_mixture_meV_per_atom": 61}, "notes_on_the_results": {"notes": ["Through its 6 I, Na1 shares edges with 6 Na and 2 Ga, and corners with 6 Ga. Through its 6 I, Na2 shares edges with 6 Na and 4 Ga. Through its 6 I, Ga shares edges with 6 Na and 2 Ga, and corners with 6 Na. That count leaves out K.", "No moments survive from a start with parallel spins.", "The band gap is indirect, from a point near k = (0.14, 0.09, 0.43) to the zone-boundary point k = (0.5, 0, 0). The least direct gap lies at the zone-boundary point k = (0, 0, 0.5). Here k is in the reciprocal axes of the conventional cell."], "on_the_method": {"known_error": "On compounds with a large volume per atom in our tests, it missed measured formation enthalpies by 0.06 eV per atom and volumes by 1.7% on average. Its competing phases and elements may have used any of our builds. Put on one zero, their energies agreed within 0.13 meV per atom in nine of ten, but about one magnetic run in fifty ended in another state."}}, "run_times": {"relaxation_and_ground_state": ["The learned potential PET-MAD, first guess at the structure, which DFT may not use (8 atoms): 9 s on 4 vCPUs (Intel Xeon).", "Our DFT code, r²SCAN+rVV10 single point, 2 runs (8 atoms): 7 s (24 k-points) and 24 s (32 k-points, spin-polarised) on 4 vCPUs (Intel Xeon).", "Our DFT code, r²SCAN+rVV10 relaxation (8 atoms, 32 k-points, 5 steps): 19 s on 4 vCPUs (Intel Xeon).", "Our DFT code, r²SCAN+rVV10 relaxation (8 atoms, 140 k-points, 2 steps): 9 s on 16 vCPUs (Intel Xeon).", "Our DFT code, r²SCAN+rVV10 single point with band energies (8 atoms, 32 k-points, bands at 97 k-points): 11 s on 16 vCPUs (Intel Xeon).", "Our DFT code, r²SCAN+rVV10 single point with band energies (8 atoms, 32 k-points, bands at 43 k-points): 15 s on 4 vCPUs (Intel Xeon).", "Our DFT code, r²SCAN+rVV10+SOC single point with band energies (8 atoms, 24 k-points, bands at 12 k-points): 8 s on 16 vCPUs (Intel Xeon).", "Together these used 12 vCPU-minutes."]}}